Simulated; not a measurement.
{"material": "amorphous Mo₅₆Fe₂₇Zr₁₁W₆", "nominal_atomic_percent": {"Fe": 27.0, "Mo": 56.0, "W": 6.0, "Zr": 11.0}, "how_its_cells_were_made": "The learned potential PET-OMat-S 1.0 cooled 6 melts of about 100 atoms (starting temperature 2100 to 2400 K) at 16 to 19 K/ps, with its pressure corrected to DFT's, to 45% of their starting temperature, and then to 300 K in a few ps. VASP, in r²SCAN at one k-point, with collinear spin from a ferromagnetic start, then relaxed each glass's atoms and volume at 0 K. So fast a quench leaves more disorder than a real glass has, and the composition may really crystallise or unmix.", "cell": "Number 2 of 6. One cell's values scatter about the glass's.", "atoms_in_the_cell": {"Fe": 27, "Mo": 56, "W": 6, "Zr": 11}, "structure": {"method": "A learned potential's quench, relaxed in r²SCAN by VASP.", "cubic_cell_side_angstrom": 11.609, "positions_angstrom": {"Fe": [[0.0, 9.17, 9.82], [6.69, 5.58, 3.76], [2.27, 4.92, 5.73], [1.85, 8.36, 8.16], [2.08, 1.64, 0.93], [2.49, 10.81, 0.83], [10.11, 11.55, 8.77], [1.96, 6.66, 1.54], [4.92, 9.74, 2.18], [7.61, 8.78, 2.57], [3.33, 8.44, 0.78], [2.65, 5.82, 7.96], [5.6, 0.16, 8.73], [3.87, 2.82, 2.35], [4.29, 5.4, 0.29], [7.18, 6.37, 6.01], [4.51, 2.88, 0.02], [3.08, 3.28, 7.57], [6.26, 9.38, 8.97], [0.39, 2.39, 10.81], [3.52, 2.97, 4.94], [2.54, 9.51, 10.26], [3.48, 8.12, 3.23], [4.98, 7.61, 10.78], [8.08, 10.06, 7.64], [6.05, 1.05, 10.96], [11.44, 2.69, 1.5]], "Mo": [[5.83, 7.81, 4.15], [11.02, 10.55, 4.24], [6.76, 1.75, 1.79], [0.64, 8.82, 0.57], [11.42, 6.94, 8.95], [2.05, 4.18, 0.93], [9.0, 11.18, 2.75], [8.87, 6.52, 4.13], [9.1, 4.16, 0.48], [8.95, 8.46, 9.43], [8.24, 6.48, 1.69], [10.07, 7.14, 11.35], [8.64, 3.91, 2.98], [2.6, 3.69, 10.07], [1.45, 3.71, 3.38], [6.86, 6.91, 8.55], [0.82, 1.74, 8.38], [11.01, 7.85, 4.53], [6.11, 8.63, 6.46], [0.45, 11.47, 10.8], [7.41, 4.25, 8.11], [7.1, 3.24, 10.64], [7.8, 1.46, 7.85], [11.51, 4.81, 11.11], [1.42, 9.32, 2.93], [3.88, 10.09, 7.66], [1.12, 2.73, 5.83], [4.49, 0.51, 1.44], [6.69, 10.7, 3.88], [11.04, 4.79, 5.05], [3.16, 0.73, 6.69], [8.52, 9.05, 5.07], [7.64, 1.56, 4.67], [7.11, 5.9, 10.9], [7.8, 11.17, 10.04], [7.32, 8.53, 11.45], [5.22, 2.7, 8.93], [1.71, 9.63, 5.61], [9.98, 2.56, 6.87], [6.11, 11.28, 6.39], [0.14, 0.4, 6.24], [4.08, 10.11, 4.79], [5.62, 7.19, 1.58], [9.8, 10.08, 11.49], [10.09, 8.72, 2.24], [4.97, 10.21, 10.96], [4.86, 0.92, 4.08], [3.43, 7.55, 5.88], [9.08, 11.52, 5.87], [7.06, 10.84, 1.02], [4.77, 5.16, 9.43], [9.32, 5.12, 9.59], [9.74, 2.5, 9.44], [5.89, 3.35, 3.92], [5.55, 2.23, 6.42], [4.27, 7.64, 8.44]], "W": [[8.12, 3.97, 5.57], [6.28, 4.41, 1.47], [0.75, 6.81, 6.52], [1.58, 6.68, 4.0], [1.35, 10.84, 8.31], [11.53, 11.42, 1.71]], "Zr": [[9.49, 6.36, 6.98], [0.36, 4.37, 8.21], [5.0, 5.14, 6.41], [3.2, 0.81, 10.04], [9.31, 1.3, 0.29], [2.02, 0.68, 3.69], [11.06, 5.69, 2.18], [3.95, 5.39, 3.31], [10.77, 9.32, 7.11], [10.52, 1.97, 3.96], [2.16, 6.63, 10.5]]}}, "density": {"method": "The volume that VASP's r²SCAN gave after the learned potential's quench.", "known_error": "Against 31 measured amorphous metals it was 3% high on average, and its root-mean-square error in a change was 9%.", "g_per_cm3": 9.54}}